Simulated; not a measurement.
{"formula": "YInO3", "space_group": "P6_3cm", "property": "the electronic and static permittivities, Born charges and optical vibrations at Γ", "method": {"name": "the dielectric response, starting from the crystal as relaxed in r²SCAN0", "program": "our DFT code", "run_in": "r²SCAN0", "as_run": ["Our DFT code calculated the response to a field and the vibrations at Γ by perturbation theory in r²SCAN0, for the relaxed crystal. The force constants come from a coarser k-mesh than usual, and are corrected by the change that r²SCAN shows between the two."], "by_quantity": ["birefringence: r²SCAN0, of the electrons alone, at long wavelengths; in size", "refractive index: r²SCAN0, of the electrons alone, at long wavelengths"], "in_general": "Perturbation theory gives the electronic permittivity and, except in most magnets, the Born charges. Where it can't take the ground state's functional, another stands in. Harmonic vibrations give the ions' part. Against measurements, r²SCAN's electronic permittivity was typically 5% off (HSE06's 2%), at worst 31% high or 66% low, and the top frequency 3%. Across 120 crystals, r²SCAN's static permittivity was typically 4% off below 20, and 21% above. Our DFT code gives the electrons' response and force constants. A repeat uses VASP. Our own scripts take slopes where runs give only forces or Berry phases, impose symmetry and sum rules, find the modes, and apply Gonze and Lee's formulas."}, "notes": ["Our DFT code calculated the response to a field and the vibrations at Γ by perturbation theory in r²SCAN0, for the relaxed crystal. The force constants come from a coarser k-mesh than usual, and are corrected by the change that r²SCAN shows between the two."], "values": {"electronic_permittivity": 3.61, "static_permittivity": 11.8, "refractive_index": 1.899, "birefringence": 0.018, "lowest_optical_vibration_at_Γ_in_cm⁻¹": 79, "highest_vibration_at_Γ_without_the_longitudinal_shift_in_cm⁻¹": 668, "highest_vibration_at_Γ_with_the_longitudinal_shift_in_cm⁻¹": 681}, "structure": {"cell": {"a": 6.25, "c": 12.21}, "sites": [["Y", "2a", 0, 0, 0], ["Y", "4b", "1/3", "2/3", 0.0353], ["In", "6c", 0.3334, 0, 0.2701], ["O", "2a", 0, 0, 0.3009], ["O", "4b", "1/3", "2/3", 0.2439], ["O", "6c", 0.3066, 0, 0.0995], ["O", "6c", 0.3613, 0, 0.4392]], "relaxed_in": "r²SCAN0", "starting_structure": "a measured one from the Crystallography Open Database"}, "notes_on_the_results": {"notes": ["Electronic permittivity ε∞, with the ions held: 3.58 in the plane of a and b and 3.65 along c, with a mean of 3.61. Well below the gap and above the vibrations, the mean gives a refractive index of 1.899, and the birefringence is 0.018, with the higher index for a field along c.", "Born charges in e, as means over directions, with their range over an element's sites: Y +3.69 to +3.70, In +3.11, O −2.33 to −2.17.", "Static permittivity, with the ions free and the cell held: 11.6 in the plane of a and b and 12.1 along c, with a mean of 11.8. Of the 8.17 that the ions add to the mean, 4.57 comes from the vibration at 299 cm⁻¹ (kinetic energy 81% O and 16% Y), 0.76 from that at 218 cm⁻¹ (49% O, 27% In and 24% Y) and 0.73 from that at 342 cm⁻¹ (55% O and 38% In). The lowest vibration that adds 0.1 or more is at 158 cm⁻¹ (91% Y), and adds 0.30. The polar vibrations' mean frequency, weighted by what each adds and taken over inverse squares, is 284 cm⁻¹.", "Optical vibrations at Γ, without the longitudinal shift, run from 79 to 668 cm⁻¹, and number 87. The lowest one's kinetic energy is 68% In, 21% Y and 11% O, and the highest one's 90% O. With the field that a long polar wave brings, the highest frequency in any direction is 681 cm⁻¹, and that vibration's kinetic energy is 86% O."]}, "run_times": {"this_calculation": ["Our DFT code, r²SCAN0 DFPT Γ-point phonons with their ground state (30 atoms, 18 k-points): 41 min on 32 vCPUs (Intel Xeon).", "Our DFT code, r²SCAN DFPT Γ-point phonons with their ground state, 2 runs (30 atoms): 30 s (18 k-points) and 93 s (75 k-points) on 16 vCPUs (AMD EPYC).", "Our DFT code, r²SCAN0 single point (30 atoms, 18 k-points): 25 s on 16 vCPUs (AMD EPYC).", "Our DFT code, r²SCAN0 DFPT permittivity and Born charges with their ground state (30 atoms, 18 k-points): 4.9 min on 32 vCPUs (AMD EPYC).", "Together these used 25 vCPU-hours."]}}